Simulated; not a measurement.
{"material": "amorphous Al₀.₅Hf₀.₅O₁.₀₇N₀.₄₆ on GaN", "family": "amorphous insulators on GaN and silicon carbide", "design": {"channel": "GaN", "host": "Al", "guest": "Hf", "share": 0.5, "nitrogen": 0.3}, "what": "one periodic stack of amorphous Al₀.₅Hf₀.₅O₁.₀₇N₀.₄₆ and GaN(0001), with two interfaces", "formula": "Al24Ga120Hf24H18N144O57", "method": "Quenched from the melt with the learned potential PET-MAD, and partly relaxed in r²SCAN with the channel's inner planes held. The barriers use this stack's line-up, HSE06 edges for the channel, and dielectric-dependent PBE0 edges for the vibrating glass. The channel is two mirrored halves, whose backs are capped with hydrogen and face each other across a gap.", "check_against_measurements": {"summary": "Barriers for holes were compared with 18 photoemission values from three groups, mostly of simple oxides on GaN. A change of insulator within one group's values was 0.63 eV off, against 1.03 eV for predicting no change, but among the metal oxides alone it was hardly better than predicting no change. Barriers for electrons failed the same check (1.6 eV off, no better than no change), and oxynitrides, the interface's own dipole and the other properties are unchecked.", "properties": {"barrier for holes": {"bar": "missed, with an error in a change of 0.63 eV, where 0.5 was allowed and predicting no change gives 1.03", "least_change_taken_as_resolved": "0.65 eV"}}, "failed": {"barrier for electrons": "an error in a change of 1.63 eV, against a bar of 0.50 and 1.60 for predicting no change"}}, "known_limit": "Against 12 measured cases on GaN and SiC, ten of this method's conduction edges were within about 0.8 eV, as often high as low. MgO's was about 3 eV too low, and that of an oxide of Al and Ti 1.5 eV too high. So a change in the barrier for electrons between insulators was no better than predicting none.", "caveats": ["By our own rule, a cell is partly crystallised if its cations' strongest Bragg peak is over half a perfect crystal's. Glassy ones have 0.15 to 0.4 of it, and some lie between.", "The hybrid's gaps of these glasses can miss those of real films by about 2 eV either way. Silica's is 9.9 eV against a measured 8.9 (Afanas'ev and Stesmans, 2000), and MgO's barriers on GaN are 2.3 eV for holes and 0.1 for electrons, against a measured 1.2 and 2.8 (Supardan and colleagues, 2019)."], "against_photoemission": "This very pair wasn't compared. In the check's Al₂O₃ on GaN, the insulator's conduction edge over the channel's valence edge is 0.13 eV above the median of 3 series of measurements (whose values span 0.8 eV), and the barrier for holes is within 0.1 eV of the median of 2 series of measurements (whose values span 0.8 eV). In the check's Al₀.₆₄Ti₀.₃₆O₁.₆₈ on GaN, the insulator's conduction edge over the channel's valence edge is 1.55 eV above one group's measured value, and the barrier for holes is 0.66 eV above one group's measured value. In the check's HfO₂ on GaN, the barrier for holes is 0.31 eV above the median of 2 series of measurements (whose values span 1.3 eV). Nitrogen moves the valence edge, and this design may miss by another amount.", "quench_ps": 13.8, "partly_crystallised": false, "strongest_bragg_peak_of_the_cations": 0.317, "barriers_ev": {"electrons": 1.044, "holes": 0.572}, "r2scan_gap_at_one_k_point_ev": 1.755, "largest_force_left_ev_angstrom": 0.043, "structure_from_learned_potential": {"lattice_angstrom": [[9.567, 5.524, 0.0], [-9.567, 5.524, 0.0], [0.0, 0.0, 46.076]], "sites_fractional": [["Ga", 0.0038, 0.5082, 0.6059], ["Ga", 0.1678, 0.8362, 0.6108], ["Ga", 0.0044, 0.0062, 0.6118], ["Ga", 0.1705, 0.3395, 0.6037], ["Ga", 0.3349, 0.6711, 0.606], ["Ga", 0.333, 0.176, 0.6112], ["Ga", 0.5069, 0.5113, 0.605], ["Ga", 0.6702, 0.8436, 0.6108], ["Ga", 0.504, 0.0063, 0.6086], ["Ga", 0.6753, 0.3398, 0.61], ["Ga", 0.8381, 0.6759, 0.6085], ["Ga", 0.8418, 0.1732, 0.61], ["N", 0.1693, 0.6745, 0.5939], ["N", 0.3348, 0.0077, 0.5978], ["N", 0.1685, 0.1695, 0.5948], ["N", 0.3384, 0.5074, 0.5924], ["N", 0.5033, 0.8406, 0.5945], ["N", 0.5051, 0.3376, 0.5965], ["N", 0.6729, 0.6786, 0.5944], ["N", 0.838, 0.0046, 0.5954], ["N", 0.6718, 0.1722, 0.5959], ["N", 0.8348, 0.5056, 0.5948], ["N", 0.0062, 0.841, 0.5953], ["N", 0.0032, 0.3411, 0.5932], ["Ga", 0.1669, 0.6682, 0.5519], ["Ga", 0.3328, 0.0006, 0.5536], ["Ga", 0.1661, 0.1649, 0.5525], ["Ga", 0.334, 0.5013, 0.5508], ["Ga", 0.5017, 0.8347, 0.5524], ["Ga", 0.5005, 0.3327, 0.553], ["Ga", 0.6685, 0.6696, 0.5523], ["Ga", 0.8342, 0.0002, 0.5534], ["Ga", 0.6679, 0.1674, 0.5531], ["Ga", 0.8328, 0.5005, 0.5523], ["Ga", 0.0011, 0.8348, 0.5531], ["Ga", 0.9991, 0.3335, 0.5516], ["N", 0.0, 0.5, 0.5387], ["N", 0.1667, 0.8333, 0.5387], ["N", 0.0, 0.0, 0.5387], ["N", 0.1667, 0.3333, 0.5387], ["N", 0.3333, 0.6667, 0.5387], ["N", 0.3333, 0.1667, 0.5387], ["N", 0.5, 0.5, 0.5387], ["N", 0.6667, 0.8333, 0.5387], ["N", 0.5, 0.0, 0.5387], ["N", 0.6667, 0.3333, 0.5387], ["N", 0.8333, 0.6667, 0.5387], ["N", 0.8333, 0.1667, 0.5387], ["Ga", 0.0, 0.5, 0.4962], ["Ga", 0.1667, 0.8333, 0.4962], ["Ga", 0.0, 0.0, 0.4962], ["Ga", 0.1667, 0.3333, 0.4962], ["Ga", 0.3333, 0.6667, 0.4962], ["Ga", 0.3333, 0.1667, 0.4962], ["Ga", 0.5, 0.5, 0.4962], ["Ga", 0.6667, 0.8333, 0.4962], ["Ga", 0.5, 0.0, 0.4962], ["Ga", 0.6667, 0.3333, 0.4962], ["Ga", 0.8333, 0.6667, 0.4962], ["Ga", 0.8333, 0.1667, 0.4962], ["N", 0.1667, 0.6667, 0.4823], ["N", 0.3333, 1.0, 0.4823], ["N", 0.1667, 0.1667, 0.4823], ["N", 0.3333, 0.5, 0.4823], ["N", 0.5, 0.8333, 0.4823], ["N", 0.5, 0.3333, 0.4823], ["N", 0.6667, 0.6667, 0.4823], ["N", 0.8333, 1.0, 0.4823], ["N", 0.6667, 0.1667, 0.4823], ["N", 0.8333, 0.5, 0.4823], ["N", 0.0, 0.8333, 0.4823], ["N", 1.0, 0.3333, 0.4823], ["Ga", 0.1667, 0.6667, 0.4398], ["Ga", 0.3333, 1.0, 0.4398], ["Ga", 0.1667, 0.1667, 0.4398], ["Ga", 0.3333, 0.5, 0.4398], ["Ga", 0.5, 0.8333, 0.4398], ["Ga", 0.5, 0.3333, 0.4398], ["Ga", 0.6667, 0.6667, 0.4398], ["Ga", 0.8333, 1.0, 0.4398], ["Ga", 0.6667, 0.1667, 0.4398], ["Ga", 0.8333, 0.5, 0.4398], ["Ga", 0.0, 0.8333, 0.4398], ["Ga", 1.0, 0.3333, 0.4398], ["N", 0.0, 0.5, 0.4259], ["N", 0.1667, 0.8333, 0.4259], ["N", 0.0, 0.0, 0.4259], ["N", 0.1667, 0.3333, 0.4259], ["N", 0.3333, 0.6667, 0.4259], ["N", 0.3333, 0.1667, 0.4259], ["N", 0.5, 0.5, 0.4259], ["N", 0.6667, 0.8333, 0.4259], ["N", 0.5, 0.0, 0.4259], ["N", 0.6667, 0.3333, 0.4259], ["N", 0.8333, 0.6667, 0.4259], ["N", 0.8333, 0.1667, 0.4259], ["Ga", 0.0, 0.5, 0.3835], ["Ga", 0.1667, 0.8333, 0.3835], ["Ga", 0.0, 0.0, 0.3835], ["Ga", 0.1667, 0.3333, 0.3835], ["Ga", 0.3333, 0.6667, 0.3835], ["Ga", 0.3333, 0.1667, 0.3835], ["Ga", 0.5, 0.5, 0.3835], ["Ga", 0.6667, 0.8333, 0.3835], ["Ga", 0.5, 0.0, 0.3835], ["Ga", 0.6667, 0.3333, 0.3835], ["Ga", 0.8333, 0.6667, 0.3835], ["Ga", 0.8333, 0.1667, 0.3835], ["N", 0.1667, 0.6667, 0.3696], ["N", 0.3333, 1.0, 0.3696], ["N", 0.1667, 0.1667, 0.3696], ["N", 0.3333, 0.5, 0.3696], ["N", 0.5, 0.8333, 0.3696], ["N", 0.5, 0.3333, 0.3696], ["N", 0.6667, 0.6667, 0.3696], ["N", 0.8333, 1.0, 0.3696], ["N", 0.6667, 0.1667, 0.3696], ["N", 0.8333, 0.5, 0.3696], ["N", 0.0, 0.8333, 0.3696], ["N", 1.0, 0.3333, 0.3696], ["H", 0.3333, 1.0, 0.3474], ["H", 0.1667, 0.1667, 0.3474], ["H", 0.3333, 0.5, 0.3474], ["H", 0.5, 0.8333, 0.3474], ["H", 0.6667, 0.6667, 0.3474], ["H", 0.6667, 0.1667, 0.3474], ["H", 0.8333, 0.5, 0.3474], ["H", 0.0, 0.8333, 0.3474], ["H", 1.0, 0.3333, 0.3474], ["Ga", 0.9913, 0.4936, 0.9953], ["Ga", 0.164, 0.8312, 0.001], ["Ga", 0.9964, 0.9947, 0.0004], ["Ga", 0.1527, 0.3218, 0.0017], ["Ga", 0.3258, 0.663, 0.001], ["Ga", 0.3299, 0.1638, 0.0012], ["Ga", 0.4925, 0.4965, 0.0016], ["Ga", 0.6591, 0.8298, 0.0006], ["Ga", 0.4904, 0.9989, 0.9967], ["Ga", 0.6627, 0.3367, 0.0023], ["Ga", 0.8306, 0.6665, 0.9993], ["Ga", 0.8257, 0.1579, 0.9962], ["N", 0.1568, 0.6577, 0.013], ["N", 0.3317, 0.9997, 0.0145], ["N", 0.1621, 0.1604, 0.0148], ["N", 0.3223, 0.4932, 0.0143], ["N", 0.4925, 0.8334, 0.0135], ["N", 0.4943, 0.3325, 0.0153], ["N", 0.6609, 0.6638, 0.0136], ["N", 0.8283, 0.9956, 0.0132], ["N", 0.6613, 0.1641, 0.012], ["N", 0.8332, 0.4998, 0.0137], ["N", 0.996, 0.8305, 0.0151], ["N", 0.9881, 0.3276, 0.0123], ["Ga", 0.1644, 0.6646, 0.0557], ["Ga", 0.3341, 1.0, 0.0564], ["Ga", 0.1662, 0.1654, 0.0568], ["Ga", 0.3318, 0.4992, 0.0566], ["Ga", 0.499, 0.8342, 0.056], ["Ga", 0.4993, 0.3332, 0.0572], ["Ga", 0.6668, 0.6667, 0.0562], ["Ga", 0.8331, 0.0001, 0.0559], ["Ga", 0.6661, 0.1654, 0.0552], ["Ga", 0.8349, 0.5008, 0.056], ["Ga", 0.9996, 0.8332, 0.0566], ["Ga", 0.9974, 0.3331, 0.0554], ["N", 0.0, 0.5, 0.0703], ["N", 0.1667, 0.8333, 0.0703], ["N", 0.0, 0.0, 0.0703], ["N", 0.1667, 0.3333, 0.0703], ["N", 0.3333, 0.6667, 0.0703], ["N", 0.3333, 0.1667, 0.0703], ["N", 0.5, 0.5, 0.0703], ["N", 0.6667, 0.8333, 0.0703], ["N", 0.5, 0.0, 0.0703], ["N", 0.6667, 0.3333, 0.0703], ["N", 0.8333, 0.6667, 0.0703], ["N", 0.8333, 0.1667, 0.0703], ["Ga", 0.0, 0.5, 0.1127], ["Ga", 0.1667, 0.8333, 0.1127], ["Ga", 0.0, 0.0, 0.1127], ["Ga", 0.1667, 0.3333, 0.1127], ["Ga", 0.3333, 0.6667, 0.1127], ["Ga", 0.3333, 0.1667, 0.1127], ["Ga", 0.5, 0.5, 0.1127], ["Ga", 0.6667, 0.8333, 0.1127], ["Ga", 0.5, 0.0, 0.1127], ["Ga", 0.6667, 0.3333, 0.1127], ["Ga", 0.8333, 0.6667, 0.1127], ["Ga", 0.8333, 0.1667, 0.1127], ["N", 0.1667, 0.6667, 0.1266], ["N", 0.3333, 1.0, 0.1266], ["N", 0.1667, 0.1667, 0.1266], ["N", 0.3333, 0.5, 0.1266], ["N", 0.5, 0.8333, 0.1266], ["N", 0.5, 0.3333, 0.1266], ["N", 0.6667, 0.6667, 0.1266], ["N", 0.8333, 1.0, 0.1266], ["N", 0.6667, 0.1667, 0.1266], ["N", 0.8333, 0.5, 0.1266], ["N", 0.0, 0.8333, 0.1266], ["N", 1.0, 0.3333, 0.1266], ["Ga", 0.1667, 0.6667, 0.1691], ["Ga", 0.3333, 1.0, 0.1691], ["Ga", 0.1667, 0.1667, 0.1691], ["Ga", 0.3333, 0.5, 0.1691], ["Ga", 0.5, 0.8333, 0.1691], ["Ga", 0.5, 0.3333, 0.1691], ["Ga", 0.6667, 0.6667, 0.1691], ["Ga", 0.8333, 1.0, 0.1691], ["Ga", 0.6667, 0.1667, 0.1691], ["Ga", 0.8333, 0.5, 0.1691], ["Ga", 0.0, 0.8333, 0.1691], ["Ga", 1.0, 0.3333, 0.1691], ["N", 0.0, 0.5, 0.183], ["N", 0.1667, 0.8333, 0.183], ["N", 0.0, 0.0, 0.183], ["N", 0.1667, 0.3333, 0.183], ["N", 0.3333, 0.6667, 0.183], ["N", 0.3333, 0.1667, 0.183], ["N", 0.5, 0.5, 0.183], ["N", 0.6667, 0.8333, 0.183], ["N", 0.5, 0.0, 0.183], ["N", 0.6667, 0.3333, 0.183], ["N", 0.8333, 0.6667, 0.183], ["N", 0.8333, 0.1667, 0.183], ["Ga", 0.0, 0.5, 0.2255], ["Ga", 0.1667, 0.8333, 0.2255], ["Ga", 0.0, 0.0, 0.2255], ["Ga", 0.1667, 0.3333, 0.2255], ["Ga", 0.3333, 0.6667, 0.2255], ["Ga", 0.3333, 0.1667, 0.2255], ["Ga", 0.5, 0.5, 0.2255], ["Ga", 0.6667, 0.8333, 0.2255], ["Ga", 0.5, 0.0, 0.2255], ["Ga", 0.6667, 0.3333, 0.2255], ["Ga", 0.8333, 0.6667, 0.2255], ["Ga", 0.8333, 0.1667, 0.2255], ["N", 0.1667, 0.6667, 0.2394], ["N", 0.3333, 1.0, 0.2394], ["N", 0.1667, 0.1667, 0.2394], ["N", 0.3333, 0.5, 0.2394], ["N", 0.5, 0.8333, 0.2394], ["N", 0.5, 0.3333, 0.2394], ["N", 0.6667, 0.6667, 0.2394], ["N", 0.8333, 1.0, 0.2394], ["N", 0.6667, 0.1667, 0.2394], ["N", 0.8333, 0.5, 0.2394], ["N", 0.0, 0.8333, 0.2394], ["N", 1.0, 0.3333, 0.2394], ["H", 0.3333, 1.0, 0.2615], ["H", 0.1667, 0.1667, 0.2615], ["H", 0.3333, 0.5, 0.2615], ["H", 0.5, 0.8333, 0.2615], ["H", 0.6667, 0.6667, 0.2615], ["H", 0.6667, 0.1667, 0.2615], ["H", 0.8333, 0.5, 0.2615], ["H", 0.0, 0.8333, 0.2615], ["H", 1.0, 0.3333, 0.2615], ["N", 0.8128, 0.8353, 0.6995], ["Hf", 0.5743, 0.5056, 0.8835], ["N", 0.6701, 0.5013, 0.6916], ["Al", 0.8187, 0.5178, 0.6706], ["O", 0.153, 0.4978, 0.8549], ["O", 0.1486, 0.8076, 0.6518], ["O", 0.3389, 0.3696, 0.6973], ["O", 0.3332, 0.8779, 0.7446], ["Hf", 0.9698, 0.0971, 0.9279], ["O", 0.7192, 0.2936, 0.9181], ["O", 0.057, 0.8269, 0.9104], ["O", 0.9981, 0.7067, 0.8424], ["Al", 0.1042, 0.0696, 0.8317], ["O", 0.6179, 0.8212, 0.9603], ["Hf", 0.0565, 0.9789, 0.753], ["Hf", 0.4859, 0.2259, 0.8194], ["O", 0.3845, 0.0848, 0.6945], ["Hf", 0.8527, 0.0241, 0.6736], ["N", 0.8311, 0.6668, 0.6491], ["O", 0.1242, 0.2682, 0.9623], ["O", 0.8553, 0.1316, 0.8033], ["N", 0.9306, 0.9042, 0.8265], ["O", 0.3254, 0.2198, 0.6515], ["O", 0.3757, 0.0748, 0.9038], ["O", 0.3454, 0.3999, 0.8682], ["Hf", 0.9124, 0.733, 0.8041], ["N", 0.9895, 0.6419, 0.6974], ["Al", 0.4837, 0.6589, 0.9457], ["O", 0.9956, 0.9774, 0.9596], ["O", 0.3315, 0.6947, 0.6455], ["O", 0.3951, 0.6388, 0.7508], ["Al", 0.0797, 0.3234, 0.7183], ["O", 0.3589, 0.1983, 0.9609], ["O", 0.6543, 0.3738, 0.9627], ["O", 0.1028, 0.2332, 0.8399], ["N", 0.3833, 0.3697, 0.7979], ["O", 0.5077, 0.0024, 0.6502], ["Hf", 0.4207, 0.0966, 0.741], ["Al", 0.033, 0.2497, 0.805], ["N", 0.85, 0.8655, 0.7657], ["Al", 0.789, 0.3989, 0.7792], ["O", 0.6132, 0.9253, 0.907], ["O", 0.6225, 0.1629, 0.8312], ["Al", 0.4837, 0.8345, 0.6625], ["O", 0.1008, 0.9424, 0.7108], ["Hf", 0.3015, 0.4525, 0.8287], ["O", 0.7052, 0.3407, 0.6517], ["Hf", 0.5252, 0.2048, 0.936], ["O", 0.0501, 0.165, 0.7022], ["Al", 0.0357, 0.3584, 0.6581], ["Hf", 0.6349, 0.0613, 0.7997], ["N", 0.0868, 0.1291, 0.7862], ["Hf", 0.2291, 0.1396, 0.6944], ["O", 0.1214, 0.4512, 0.6906], ["Al", 0.408, 0.5045, 0.7261], ["O", 0.4612, 0.504, 0.9616], ["O", 0.9288, 0.2939, 0.7339], ["Hf", 0.3125, 0.1854, 0.8797], ["Al", 0.6472, 0.4288, 0.726], ["O", 0.607, 0.9075, 0.7402], ["O", 0.24, 0.4676, 0.9196], ["Hf", 0.6952, 0.7902, 0.7349], ["O", 0.227, 0.7037, 0.9108], ["Al", 0.2769, 0.8772, 0.782], ["Hf", 0.0067, 0.6446, 0.7433], ["Al", 0.6288, 0.7372, 0.8269], ["O", 0.1151, 0.0071, 0.8681], ["Al", 0.8664, 0.2853, 0.932], ["O", 0.4919, 0.5272, 0.6451], ["O", 0.2907, 0.13, 0.8341], ["Hf", 0.2841, 0.8836, 0.9272], ["Al", 0.425, 0.7958, 0.7319], ["N", 0.1415, 0.4398, 0.7992], ["Al", 0.6736, 0.8169, 0.8963], ["N", 0.8125, 0.1253, 0.9548], ["O", 0.5276, 0.6544, 0.7057], ["N", 0.6101, 0.2448, 0.7235], ["N", 0.0063, 0.9933, 0.653], ["O", 0.681, 0.7268, 0.863], ["Al", 0.224, 0.5294, 0.766], ["N", 0.9813, 0.474, 0.9497], ["O", 0.3273, 0.6564, 0.9599], ["Hf", 0.1669, 0.6571, 0.6767], ["O", 0.6277, 0.3752, 0.7914], ["Al", 0.3436, 0.387, 0.6594], ["O", 0.7308, 0.2193, 0.7707], ["N", 0.8479, 0.6761, 0.959], ["N", 0.2789, 0.1607, 0.7413], ["O", 0.2272, 0.3853, 0.7448], ["O", 0.4703, 0.3457, 0.9122], ["Hf", 0.0954, 0.5925, 0.8242], ["Al", 0.7516, 0.1999, 0.7316], ["Hf", 0.9882, 0.8236, 0.6753], ["O", 0.5319, 0.3398, 0.8566], ["O", 0.1909, 0.3711, 0.6436], ["N", 0.9497, 0.2434, 0.9032], ["O", 0.7088, 0.1034, 0.6974], ["Al", 0.1742, 0.5705, 0.9363], ["O", 0.142, 0.5877, 0.7426], ["Al", 0.5596, 0.4875, 0.786], ["O", 0.2548, 0.74, 0.8039], ["Hf", 0.5873, 0.1701, 0.6787], ["Hf", 0.6578, 0.6609, 0.6723], ["N", 0.8872, 0.1929, 0.6492], ["Hf", 0.9518, 0.8227, 0.8752], ["Hf", 0.812, 0.5128, 0.936], ["N", 0.1691, 0.8448, 0.9614], ["O", 0.5502, 0.6483, 0.9111], ["O", 0.7714, 0.5773, 0.8964], ["N", 0.4359, 0.0542, 0.7868], ["Al", 0.8538, 0.969, 0.7988], ["O", 0.8022, 0.4968, 0.7466], ["N", 0.9398, 0.5494, 0.794], ["Hf", 0.133, 0.3489, 0.8851], ["O", 0.6652, 0.8902, 0.8081], ["O", 0.3741, 0.7848, 0.695], ["Al", 0.2549, 0.2639, 0.7702], ["O", 0.0149, 0.5051, 0.647], ["Hf", 0.2989, 0.3276, 0.9408], ["Al", 0.0082, 0.8301, 0.9478], ["O", 0.8596, 0.9114, 0.9022], ["N", 0.6572, 0.8524, 0.6526], ["O", 0.4506, 0.639, 0.8265], ["N", 0.1732, 0.1981, 0.9076], ["N", 0.0876, 0.8304, 0.7722], ["O", 0.5519, 0.5013, 0.7469], ["N", 0.4905, 0.0126, 0.9535], ["Al", 0.6356, 0.9793, 0.943], ["O", 0.6883, 0.6398, 0.8044]]}, "structure_after_r2scan": {"lattice_angstrom": [[9.567, 5.524, 0.0], [-9.567, 5.524, 0.0], [0.0, 0.0, 46.076]], "sites_fractional": [["Ga", 0.0069, 0.5063, 0.6061], ["Ga", 0.1692, 0.8335, 0.611], ["Ga", 0.0064, 0.0032, 0.612], ["Ga", 0.1731, 0.3375, 0.6039], ["Ga", 0.3362, 0.6697, 0.6062], ["Ga", 0.3353, 0.1739, 0.6113], ["Ga", 0.5083, 0.51, 0.6054], ["Ga", 0.6717, 0.8419, 0.6111], ["Ga", 0.5055, 0.0045, 0.6089], ["Ga", 0.6778, 0.3384, 0.6105], ["Ga", 0.8392, 0.6731, 0.6091], ["Ga", 0.8441, 0.1715, 0.6106], ["N", 0.1712, 0.6734, 0.5938], ["N", 0.3362, 0.0057, 0.5979], ["N", 0.1708, 0.1677, 0.5948], ["N", 0.3401, 0.5062, 0.5926], ["N", 0.505, 0.8393, 0.5947], ["N", 0.5075, 0.3369, 0.5967], ["N", 0.6743, 0.6767, 0.5946], ["N", 0.8399, 0.0032, 0.5957], ["N", 0.6735, 0.1708, 0.5963], ["N", 0.8375, 0.5037, 0.5951], ["N", 0.0074, 0.8381, 0.5955], ["N", 0.0055, 0.3389, 0.5934], ["Ga", 0.1671, 0.6683, 0.5519], ["Ga", 0.333, 0.0004, 0.5538], ["Ga", 0.1663, 0.1647, 0.5526], ["Ga", 0.3342, 0.5012, 0.551], ["Ga", 0.5019, 0.8347, 0.5526], ["Ga", 0.5009, 0.3327, 0.5532], ["Ga", 0.6687, 0.6696, 0.5525], ["Ga", 0.8344, 0.0001, 0.5536], ["Ga", 0.6682, 0.1674, 0.5533], ["Ga", 0.8331, 0.5005, 0.5526], ["Ga", 0.0012, 0.8345, 0.5533], ["Ga", 0.9994, 0.3332, 0.5517], ["N", 0.0, 0.5, 0.5387], ["N", 0.1667, 0.8333, 0.5387], ["N", 0.0, 0.0, 0.5387], ["N", 0.1667, 0.3333, 0.5387], ["N", 0.3333, 0.6667, 0.5387], ["N", 0.3333, 0.1667, 0.5387], ["N", 0.5, 0.5, 0.5387], ["N", 0.6667, 0.8333, 0.5387], ["N", 0.5, 0.0, 0.5387], ["N", 0.6667, 0.3333, 0.5387], ["N", 0.8333, 0.6667, 0.5387], ["N", 0.8333, 0.1667, 0.5387], ["Ga", 0.0, 0.5, 0.4962], ["Ga", 0.1667, 0.8333, 0.4962], ["Ga", 0.0, 0.0, 0.4962], ["Ga", 0.1667, 0.3333, 0.4962], ["Ga", 0.3333, 0.6667, 0.4962], ["Ga", 0.3333, 0.1667, 0.4962], ["Ga", 0.5, 0.5, 0.4962], ["Ga", 0.6667, 0.8333, 0.4962], ["Ga", 0.5, 0.0, 0.4962], ["Ga", 0.6667, 0.3333, 0.4962], ["Ga", 0.8333, 0.6667, 0.4962], ["Ga", 0.8333, 0.1667, 0.4962], ["N", 0.1667, 0.6667, 0.4823], ["N", 0.3333, 1.0, 0.4823], ["N", 0.1667, 0.1667, 0.4823], ["N", 0.3333, 0.5, 0.4823], ["N", 0.5, 0.8333, 0.4823], ["N", 0.5, 0.3333, 0.4823], ["N", 0.6667, 0.6667, 0.4823], ["N", 0.8333, 1.0, 0.4823], ["N", 0.6667, 0.1667, 0.4823], ["N", 0.8333, 0.5, 0.4823], ["N", 0.0, 0.8333, 0.4823], ["N", 1.0, 0.3333, 0.4823], ["Ga", 0.1667, 0.6667, 0.4398], ["Ga", 0.3333, 1.0, 0.4398], ["Ga", 0.1667, 0.1667, 0.4398], ["Ga", 0.3333, 0.5, 0.4398], ["Ga", 0.5, 0.8333, 0.4398], ["Ga", 0.5, 0.3333, 0.4398], ["Ga", 0.6667, 0.6667, 0.4398], ["Ga", 0.8333, 1.0, 0.4398], ["Ga", 0.6667, 0.1667, 0.4398], ["Ga", 0.8333, 0.5, 0.4398], ["Ga", 0.0, 0.8333, 0.4398], ["Ga", 1.0, 0.3333, 0.4398], ["N", 0.0, 0.5, 0.4259], ["N", 0.1667, 0.8333, 0.4259], ["N", 0.0, 0.0, 0.4259], ["N", 0.1667, 0.3333, 0.4259], ["N", 0.3333, 0.6667, 0.4259], ["N", 0.3333, 0.1667, 0.4259], ["N", 0.5, 0.5, 0.4259], ["N", 0.6667, 0.8333, 0.4259], ["N", 0.5, 0.0, 0.4259], ["N", 0.6667, 0.3333, 0.4259], ["N", 0.8333, 0.6667, 0.4259], ["N", 0.8333, 0.1667, 0.4259], ["Ga", 0.0, 0.5, 0.3835], ["Ga", 0.1667, 0.8333, 0.3835], ["Ga", 0.0, 0.0, 0.3835], ["Ga", 0.1667, 0.3333, 0.3835], ["Ga", 0.3333, 0.6667, 0.3835], ["Ga", 0.3333, 0.1667, 0.3835], ["Ga", 0.5, 0.5, 0.3835], ["Ga", 0.6667, 0.8333, 0.3835], ["Ga", 0.5, 0.0, 0.3835], ["Ga", 0.6667, 0.3333, 0.3835], ["Ga", 0.8333, 0.6667, 0.3835], ["Ga", 0.8333, 0.1667, 0.3835], ["N", 0.1667, 0.6667, 0.3696], ["N", 0.3333, 1.0, 0.3696], ["N", 0.1667, 0.1667, 0.3696], ["N", 0.3333, 0.5, 0.3696], ["N", 0.5, 0.8333, 0.3696], ["N", 0.5, 0.3333, 0.3696], ["N", 0.6667, 0.6667, 0.3696], ["N", 0.8333, 1.0, 0.3696], ["N", 0.6667, 0.1667, 0.3696], ["N", 0.8333, 0.5, 0.3696], ["N", 0.0, 0.8333, 0.3696], ["N", 1.0, 0.3333, 0.3696], ["H", 0.3333, 1.0, 0.3474], ["H", 0.1667, 0.1667, 0.3474], ["H", 0.3333, 0.5, 0.3474], ["H", 0.5, 0.8333, 0.3474], ["H", 0.6667, 0.6667, 0.3474], ["H", 0.6667, 0.1667, 0.3474], ["H", 0.8333, 0.5, 0.3474], ["H", 0.0, 0.8333, 0.3474], ["H", 1.0, 0.3333, 0.3474], ["Ga", 0.9931, 0.492, 0.9956], ["Ga", 0.165, 0.8305, 0.0011], ["Ga", 0.9972, 0.9932, 0.0005], ["Ga", 0.1549, 0.3207, 0.0017], ["Ga", 0.3271, 0.662, 0.0012], ["Ga", 0.3312, 0.1625, 0.0014], ["Ga", 0.4936, 0.4953, 0.0018], ["Ga", 0.6599, 0.8282, 0.0007], ["Ga", 0.4919, 0.9977, 0.9967], ["Ga", 0.6635, 0.3354, 0.0025], ["Ga", 0.8319, 0.6648, 0.9995], ["Ga", 0.8269, 0.1559, 0.9964], ["N", 0.1583, 0.6571, 0.0131], ["N", 0.3332, 0.9986, 0.0145], ["N", 0.1632, 0.1587, 0.0149], ["N", 0.3236, 0.4923, 0.0145], ["N", 0.4937, 0.8322, 0.0136], ["N", 0.4954, 0.3316, 0.0154], ["N", 0.6621, 0.6627, 0.0137], ["N", 0.8292, 0.9937, 0.0134], ["N", 0.6627, 0.1632, 0.0121], ["N", 0.8345, 0.4983, 0.0138], ["N", 0.997, 0.8296, 0.0152], ["N", 0.99, 0.326, 0.0125], ["Ga", 0.1645, 0.6645, 0.0557], ["Ga", 0.3342, 0.9999, 0.0564], ["Ga", 0.1663, 0.1652, 0.0568], ["Ga", 0.3318, 0.499, 0.0566], ["Ga", 0.499, 0.8342, 0.056], ["Ga", 0.4994, 0.3332, 0.0572], ["Ga", 0.6669, 0.6666, 0.0562], ["Ga", 0.8332, 0.9998, 0.0559], ["Ga", 0.6661, 0.1652, 0.0552], ["Ga", 0.835, 0.5006, 0.056], ["Ga", 0.9996, 0.8331, 0.0566], ["Ga", 0.9976, 0.3329, 0.0553], ["N", 0.0, 0.5, 0.0703], ["N", 0.1667, 0.8333, 0.0703], ["N", 0.0, 0.0, 0.0703], ["N", 0.1667, 0.3333, 0.0703], ["N", 0.3333, 0.6667, 0.0703], ["N", 0.3333, 0.1667, 0.0703], ["N", 0.5, 0.5, 0.0703], ["N", 0.6667, 0.8333, 0.0703], ["N", 0.5, 0.0, 0.0703], ["N", 0.6667, 0.3333, 0.0703], ["N", 0.8333, 0.6667, 0.0703], ["N", 0.8333, 0.1667, 0.0703], ["Ga", 0.0, 0.5, 0.1127], ["Ga", 0.1667, 0.8333, 0.1127], ["Ga", 0.0, 0.0, 0.1127], ["Ga", 0.1667, 0.3333, 0.1127], ["Ga", 0.3333, 0.6667, 0.1127], ["Ga", 0.3333, 0.1667, 0.1127], ["Ga", 0.5, 0.5, 0.1127], ["Ga", 0.6667, 0.8333, 0.1127], ["Ga", 0.5, 0.0, 0.1127], ["Ga", 0.6667, 0.3333, 0.1127], ["Ga", 0.8333, 0.6667, 0.1127], ["Ga", 0.8333, 0.1667, 0.1127], ["N", 0.1667, 0.6667, 0.1266], ["N", 0.3333, 1.0, 0.1266], ["N", 0.1667, 0.1667, 0.1266], ["N", 0.3333, 0.5, 0.1266], ["N", 0.5, 0.8333, 0.1266], ["N", 0.5, 0.3333, 0.1266], ["N", 0.6667, 0.6667, 0.1266], ["N", 0.8333, 1.0, 0.1266], ["N", 0.6667, 0.1667, 0.1266], ["N", 0.8333, 0.5, 0.1266], ["N", 0.0, 0.8333, 0.1266], ["N", 1.0, 0.3333, 0.1266], ["Ga", 0.1667, 0.6667, 0.1691], ["Ga", 0.3333, 1.0, 0.1691], ["Ga", 0.1667, 0.1667, 0.1691], ["Ga", 0.3333, 0.5, 0.1691], ["Ga", 0.5, 0.8333, 0.1691], ["Ga", 0.5, 0.3333, 0.1691], ["Ga", 0.6667, 0.6667, 0.1691], ["Ga", 0.8333, 1.0, 0.1691], ["Ga", 0.6667, 0.1667, 0.1691], ["Ga", 0.8333, 0.5, 0.1691], ["Ga", 0.0, 0.8333, 0.1691], ["Ga", 1.0, 0.3333, 0.1691], ["N", 0.0, 0.5, 0.183], ["N", 0.1667, 0.8333, 0.183], ["N", 0.0, 0.0, 0.183], ["N", 0.1667, 0.3333, 0.183], ["N", 0.3333, 0.6667, 0.183], ["N", 0.3333, 0.1667, 0.183], ["N", 0.5, 0.5, 0.183], ["N", 0.6667, 0.8333, 0.183], ["N", 0.5, 0.0, 0.183], ["N", 0.6667, 0.3333, 0.183], ["N", 0.8333, 0.6667, 0.183], ["N", 0.8333, 0.1667, 0.183], ["Ga", 0.0, 0.5, 0.2255], ["Ga", 0.1667, 0.8333, 0.2255], ["Ga", 0.0, 0.0, 0.2255], ["Ga", 0.1667, 0.3333, 0.2255], ["Ga", 0.3333, 0.6667, 0.2255], ["Ga", 0.3333, 0.1667, 0.2255], ["Ga", 0.5, 0.5, 0.2255], ["Ga", 0.6667, 0.8333, 0.2255], ["Ga", 0.5, 0.0, 0.2255], ["Ga", 0.6667, 0.3333, 0.2255], ["Ga", 0.8333, 0.6667, 0.2255], ["Ga", 0.8333, 0.1667, 0.2255], ["N", 0.1667, 0.6667, 0.2394], ["N", 0.3333, 1.0, 0.2394], ["N", 0.1667, 0.1667, 0.2394], ["N", 0.3333, 0.5, 0.2394], ["N", 0.5, 0.8333, 0.2394], ["N", 0.5, 0.3333, 0.2394], ["N", 0.6667, 0.6667, 0.2394], ["N", 0.8333, 1.0, 0.2394], ["N", 0.6667, 0.1667, 0.2394], ["N", 0.8333, 0.5, 0.2394], ["N", 0.0, 0.8333, 0.2394], ["N", 1.0, 0.3333, 0.2394], ["H", 0.3333, 1.0, 0.2615], ["H", 0.1667, 0.1667, 0.2615], ["H", 0.3333, 0.5, 0.2615], ["H", 0.5, 0.8333, 0.2615], ["H", 0.6667, 0.6667, 0.2615], ["H", 0.6667, 0.1667, 0.2615], ["H", 0.8333, 0.5, 0.2615], ["H", 0.0, 0.8333, 0.2615], ["H", 1.0, 0.3333, 0.2615], ["N", 0.8194, 0.8341, 0.7005], ["Hf", 0.5769, 0.4984, 0.8835], ["N", 0.6704, 0.4992, 0.6926], ["Al", 0.8171, 0.5144, 0.672], ["O", 0.1578, 0.4934, 0.8551], ["O", 0.1513, 0.8029, 0.6519], ["O", 0.3434, 0.3654, 0.6977], ["O", 0.3388, 0.8703, 0.7451], ["Hf", 0.9725, 0.0912, 0.9275], ["O", 0.7225, 0.2879, 0.919], ["O", 0.0603, 0.8255, 0.9103], ["O", 0.0005, 0.6996, 0.8426], ["Al", 0.1096, 0.0636, 0.8313], ["O", 0.6168, 0.8162, 0.9605], ["Hf", 0.058, 0.9722, 0.7524], ["Hf", 0.4909, 0.2183, 0.8197], ["O", 0.3912, 0.0799, 0.6948], ["Hf", 0.8568, 0.021, 0.674], ["N", 0.8315, 0.6617, 0.6496], ["O", 0.129, 0.2658, 0.9627], ["O", 0.8607, 0.1253, 0.8038], ["N", 0.9348, 0.8974, 0.8274], ["O", 0.3334, 0.217, 0.6517], ["O", 0.3781, 0.0715, 0.9039], ["O", 0.3506, 0.3955, 0.8685], ["Hf", 0.9169, 0.728, 0.8038], ["N", 0.9896, 0.6324, 0.6973], ["Al", 0.4835, 0.6544, 0.9454], ["O", 0.9945, 0.972, 0.9598], ["O", 0.3354, 0.6923, 0.6456], ["O", 0.3979, 0.631, 0.7514], ["Al", 0.0855, 0.3165, 0.7184], ["O", 0.3623, 0.1956, 0.9613], ["O", 0.656, 0.3697, 0.9629], ["O", 0.1082, 0.2275, 0.8402], ["N", 0.3868, 0.3614, 0.7987], ["O", 0.5116, 0.9994, 0.6504], ["Hf", 0.426, 0.0889, 0.7412], ["Al", 0.038, 0.2433, 0.8052], ["N", 0.8544, 0.8557, 0.7671], ["Al", 0.7936, 0.3944, 0.7794], ["O", 0.618, 0.9202, 0.907], ["O", 0.6267, 0.1539, 0.8313], ["Al", 0.4862, 0.8313, 0.6627], ["O", 0.1085, 0.9375, 0.7105], ["Hf", 0.3054, 0.4471, 0.829], ["O", 0.71, 0.3388, 0.6523], ["Hf", 0.5271, 0.2001, 0.9358], ["O", 0.0552, 0.1566, 0.7031], ["Al", 0.0421, 0.3548, 0.6581], ["Hf", 0.6411, 0.0542, 0.7998], ["N", 0.0911, 0.1205, 0.7868], ["Hf", 0.237, 0.1353, 0.6946], ["O", 0.1266, 0.445, 0.6909], ["Al", 0.413, 0.498, 0.7268], ["O", 0.4619, 0.5011, 0.962], ["O", 0.9339, 0.2868, 0.7338], ["Hf", 0.315, 0.1798, 0.8793], ["Al", 0.65, 0.4226, 0.7266], ["O", 0.6117, 0.901, 0.7419], ["O", 0.2446, 0.4642, 0.9197], ["Hf", 0.7003, 0.7846, 0.7358], ["O", 0.2259, 0.6976, 0.9112], ["Al", 0.281, 0.8715, 0.7822], ["Hf", 0.0108, 0.6375, 0.7438], ["Al", 0.6331, 0.7296, 0.8272], ["O", 0.1189, 0.0038, 0.8683], ["Al", 0.8697, 0.2803, 0.9328], ["O", 0.4949, 0.5254, 0.6456], ["O", 0.2945, 0.1198, 0.8338], ["Hf", 0.2801, 0.8786, 0.9267], ["Al", 0.4307, 0.7884, 0.7323], ["N", 0.1447, 0.4335, 0.7994], ["Al", 0.6767, 0.8105, 0.8962], ["N", 0.8145, 0.1202, 0.9552], ["O", 0.5336, 0.6505, 0.7069], ["N", 0.6162, 0.2398, 0.7238], ["N", 0.0094, 0.9886, 0.6531], ["O", 0.6869, 0.7212, 0.8632], ["Al", 0.2258, 0.5204, 0.7659], ["N", 0.9839, 0.4683, 0.9506], ["O", 0.3275, 0.6514, 0.9603], ["Hf", 0.1701, 0.65, 0.6771], ["O", 0.6335, 0.3697, 0.7923], ["Al", 0.3488, 0.3825, 0.6598], ["O", 0.7375, 0.215, 0.7711], ["N", 0.8504, 0.6698, 0.9592], ["N", 0.2841, 0.1535, 0.7417], ["O", 0.2307, 0.3773, 0.7452], ["O", 0.4732, 0.3422, 0.9126], ["Hf", 0.0989, 0.5877, 0.8247], ["Al", 0.7564, 0.1941, 0.7322], ["Hf", 0.9938, 0.8194, 0.6753], ["O", 0.5339, 0.3299, 0.8573], ["O", 0.1955, 0.3637, 0.6439], ["N", 0.9543, 0.2412, 0.9039], ["O", 0.7111, 0.0949, 0.6983], ["Al", 0.1757, 0.5643, 0.9365], ["O", 0.1466, 0.582, 0.7424], ["Al", 0.563, 0.4797, 0.7867], ["O", 0.2576, 0.7373, 0.8051], ["Hf", 0.5936, 0.1661, 0.6791], ["Hf", 0.6605, 0.6592, 0.6727], ["N", 0.8898, 0.1904, 0.6501], ["Hf", 0.9543, 0.8191, 0.8742], ["Hf", 0.8144, 0.5073, 0.9361], ["N", 0.17, 0.8426, 0.9616], ["O", 0.5532, 0.643, 0.9112], ["O", 0.7729, 0.5688, 0.8967], ["N", 0.4413, 0.0494, 0.7868], ["Al", 0.8586, 0.9628, 0.7996], ["O", 0.8055, 0.4914, 0.7467], ["N", 0.9462, 0.5475, 0.7934], ["Hf", 0.136, 0.3441, 0.8851], ["O", 0.6712, 0.8842, 0.8093], ["O", 0.3798, 0.7789, 0.6954], ["Al", 0.2598, 0.2554, 0.7707], ["O", 0.0296, 0.5033, 0.6464], ["Hf", 0.3023, 0.3242, 0.9408], ["Al", 0.0083, 0.8255, 0.9474], ["O", 0.8623, 0.9057, 0.9021], ["N", 0.6607, 0.8497, 0.6531], ["O", 0.4554, 0.6327, 0.8271], ["N", 0.1761, 0.194, 0.9077], ["N", 0.0926, 0.8266, 0.7721], ["O", 0.5532, 0.4914, 0.7478], ["N", 0.4922, 0.0092, 0.9537], ["Al", 0.6369, 0.9749, 0.9428], ["O", 0.6915, 0.6319, 0.8052]]}, "definitions": "The barrier for holes is the channel's valence edge less the insulator's, and that for electrons is the insulator's conduction edge less the channel's. By our own rule, the glass's valence edge passes over one filled level for every 20 anions, which in oxides usually puts it 0.2 to 0.7 eV under the highest, and with nitrogen can put it further. Its conduction edge passes over up to as many empty levels that are spread over fewer than ten atoms.", "run_times": ["r²SCAN and HSE06 on the channel's crystal (4 atoms): 11 s on 16 vCPUs (Intel Xeon).", "melt, quench and vibrations of the glass with PET-MAD, 6 runs (111 atoms): 2,237 to 5,123 s each on 4 vCPUs (AMD EPYC).", "r²SCAN relaxation of the glass in the DFT code, 6 runs (111 atoms): 168 to 415 s each on 16 vCPUs (AMD EPYC, Intel Xeon).", "levels of the glass in the DFT code, once with HSE06 and twice with dielectric-dependent PBE0, 6 runs (111 atoms): 306 to 1,129 s each on 16 vCPUs (AMD EPYC, Intel Xeon).", "melt and quench of the insulator on the channel with PET-MAD, 10 runs (297 atoms): 852 to 1,817 s each on 16 vCPUs (AMD EPYC, Intel Xeon).", "r²SCAN relaxation of the stack in the DFT code, 10 runs (387 atoms): 419 to 1,019 s each on 16 vCPUs (AMD EPYC, Intel Xeon)."]}